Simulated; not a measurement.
{"formula": "Ca3YSc3Te8", "space_group": "R-3m", "property": "relaxed structure and formation energy", "method": {"name": "r²SCAN+rVV10", "program": "dft"}, "notes": ["A learned potential took the relaxation's first steps, and DFT finished it. No distortion of lower symmetry was looked for, except any that an order of spins or orbitals brings, so the crystal may be unstable against one.", "The values with spin–orbit coupling rest on a further run, with no atom moved. All the others leave it out.", "The hull is built from a list of measured and predicted phases of these elements, in the same method. Most of those were relaxed by a learned potential and then loosely by DFT, which in a few left the potential's cell as it was.", "In our tests the cohesive energies of 22 transition metals missed by 0.4 eV per atom on average, and a compound carries its elements' errors in proportion.", "The states at the Fermi level are averaged over about 0.1 eV.", "A label such as Te1 counts that element's sites, in the structure's order.", "Our list of phases has no other structure of this formula, so none was compared."], "structure": {"cell": {"a": 8.489, "c": 21.498}, "sites": [["Ca", "9d", 0.5, 0, 0.5], ["Y", "3a", 0, 0, 0], ["Sc", "9e", 0.5, 0, 0], ["Te", "6c", 0, 0, 0.256], ["Te", "18h", 0.1594, 0.8406, 0.5867]], "relaxed_in": "r²SCAN+rVV10", "before_relaxation": {"source": "a calculated one from the Alexandria database", "space_group": "R-3m", "cell": {"a": 8.537, "c": 21.69}, "sites": [["Ca", "9d", 0.5, 0, 0.5], ["Y", "3a", 0, 0, 0], ["Sc", "9e", 0.5, 0, 0], ["Te", "6c", 0, 0, 0.2563], ["Te", "18h", 0.1594, 0.8406, 0.587]]}}, "values": {"formation_energy_eV_per_atom": -1.632, "energy_above_hull_meV_per_atom": 43, "cohesive_energy_eV_per_atom": 4.54, "band_gap_eV": 0.0, "states_at_fermi_level_per_eV_per_atom": 0.38, "unenhanced_sommerfeld_coefficient_mJ_per_K2_per_mol_of_atoms": 0.9, "density_g_per_cm3": 5.07, "volume_Å3_per_atom": 29.81, "magnetic_order": "none", "formation_energy_with_spin_orbit_eV_per_atom": -1.623, "band_gap_with_spin_orbit_eV": 0.0, "states_at_fermi_level_with_spin_orbit_per_eV_per_atom": 0.38, "dimensions_of_bonding": 3, "is_polar": false, "nearest_neighbours_Å": {"Sc–Te": 2.95, "Y–Te": 3.08, "Ca–Te": 3.11}, "neighbours": {"Ca": "6 Te (2 at 3.11 and 4 at 3.12 Å) [CaTe₆ octahedron, angles 86 to 94°]", "Y": "6 Te at 3.08 Å [YTe₆ octahedron]", "Sc": "6 Te (4 at 2.95 and 2 at 2.96 Å) [ScTe₆ octahedron, angles 87 to 93°]", "Te1": "3 Sc at 2.96 Å and 3 Ca at 3.11 Å", "Te2": "2 Sc at 2.95 Å, 1 Y at 3.08 Å and 2 Ca at 3.12 Å"}, "lowest_mixture_of_other_formulas": [{"formula": "Sc5Te6", "space_group": "P-3m1", "share_of_atoms": 0.44, "formation_energy_eV_per_atom": -1.443, "structure_is_by_analogy": true}, {"formula": "CaTe", "space_group": "Fm-3m", "share_of_atoms": 0.4, "formation_energy_eV_per_atom": -1.927, "structure_is_from": "the Materials Project"}, {"formula": "Y3Te4", "space_group": "C2/m", "share_of_atoms": 0.093, "formation_energy_eV_per_atom": -1.682, "structure_is_by_analogy": true}, {"formula": "Y2Te3", "space_group": "Fddd", "share_of_atoms": 0.067, "formation_energy_eV_per_atom": -1.685, "structure_is_from": "the Materials Project"}], "energy_above_that_mixture_meV_per_atom": 43}, "notes_on_the_results": {"notes": ["Through its 6 Te, Ca shares edges with 4 Ca, 2 Y and 4 Sc, and corners with 6 Sc. Through its 6 Te, Y shares edges with 6 Ca and 6 Sc. Through its 6 Te, Sc shares edges with 4 Ca, 2 Y and 4 Sc, and corners with 6 Ca.", "The formation energy is relative to fcc Ca, hcp Y (ferromagnetic in r²SCAN+rVV10, unlike the real metal; the moments lower that metal by about 40 meV per Y atom), hcp Sc (ferromagnetic in r²SCAN+rVV10, unlike the real metal; the moments lower that metal by about 40 meV per Sc atom) and trigonal Te.", "No lower state came from starting with parallel or opposed spins. The first, coarse run had moments, which died in the relaxation.", "Its Fermi level lies about 0.7 eV above a gap of about 0.7 eV, with 2 electrons between them for every 15 atoms."], "on_the_method": {"known_error": "On compounds with a large volume per atom in our tests, it missed measured formation enthalpies by 0.06 eV per atom and volumes by 1.7% on average. Its competing phases and elements may have used any of our builds. Put on one zero, their energies agreed within 0.13 meV per atom in nine of ten, but about one magnetic run in fifty ended in another state."}}, "run_times": {"relaxation_and_ground_state": ["The learned potential PET-MAD, first guess at the structure, which DFT may not use (15 atoms): 10 s on 4 vCPUs (AMD EPYC).", "r²SCAN+rVV10 single point, 3 runs (15 atoms): from 14 s (108 k-points, light settings) to 27 s (3×3×3 k-mesh, spin-polarised) on 4 vCPUs (AMD EPYC), summing to 58 s.", "r²SCAN+rVV10 single point, 8 runs: from 8 s (15 atoms, 108 k-points, spin-polarised, light settings) to 56 s (30 atoms, 54 k-points, spin-polarised, light settings) on 16 vCPUs (AMD EPYC), summing to 2.5 min.", "r²SCAN+rVV10 relaxation, 2 runs (15 atoms, 108 k-points, spin-polarised, 6 steps): 22 to 25 s each on 16 vCPUs (AMD EPYC).", "r²SCAN+rVV10 single point with band energies (15 atoms, 5×5×5 k-mesh, bands at 65 k-points): 18 s on 16 vCPUs (AMD EPYC).", "r²SCAN+rVV10 single point with density of states (15 atoms, 50 k-points, 400-point k-mesh for the density of states): 10 s on 16 vCPUs (AMD EPYC).", "r²SCAN+rVV10+SOC single point with density of states (15 atoms, 50 k-points, 400-point k-mesh for the density of states): 26 s on 16 vCPUs (AMD EPYC).", "Together these used 72 vCPU-minutes."]}}